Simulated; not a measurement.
{"formula": "YScO3", "space_group": "Pnma", "property": "point defect", "of": {"defect": "Cl on O's site", "site": ["O", "4c", 0.4433, 0.25, 0.6292]}, "method": {"name": "r²SCAN supercell at one k-point, searched from several starting structures in PBEsol, relaxed in VASP, given its energies by single points in our DFT code, corrected for its size, and set against HSE06's band edges", "program": "VASP 6.6.1 for the supercells' structures, with our DFT code for their energies, our DFT code for the band edges and the permittivity, and pydefect 0.10.1 for the correction", "known_error": "Twenty donors' levels were 0.15 eV from measured ones on average, but the seven deeper than 0.1 eV were 0.4 off and the worst 1.4; formation energies were 0.5 eV off for Schottky and Frenkel pairs, nearly all in halides, and a like calculation of neutral oxygen vacancies was 0.8 eV off. All those tests but the oxygen vacancies' had VASP's energies for the supercells, and not our DFT code's. The cells weren't relaxed again in our DFT code, which would usually change the energies only slightly."}, "notes": ["The remaining notes are on the crystal's structure and ground state.", "The gap in r²SCAN is typically 20 to 30% too narrow, by our tests."], "caution": "Some of these results are doubtful; see the notes after them.", "values": {"host_band_gap_eV": 6.33, "stable_charges": [1, 0], "further_charges_may_be_stable": true, "transition_levels": [{"charges": "+1/0", "above_valence_band_eV": null, "below_conduction_band_eV": null}], "formation_energy_with_fermi_level_at_valence_band_top_eV": {"+1": -2.47, "0": null}, "formation_energy_with_fermi_level_in_mid_gap_eV": 0.7, "growth_for_these_energies": {"favours_the_defect": "most", "chemical_potentials_from_elements_at_0_K_eV": {"Cl": -3.85, "O": -6.43}, "in_equilibrium_with": ["the phases into which the crystal would decompose, in its place", "elemental Sc", "solid Sc₂O₃ from the Materials Project", "solid YOCl from the Materials Project"]}, "unpaired_electrons": {"+1": 0, "0": 1}}, "structure": {"cell": {"a": 5.712, "b": 7.911, "c": 5.421}, "sites": [["Y", "4c", 0.0631, 0.25, 0.4803], ["Sc", "4a", 0, 0, 0], ["O", "4c", 0.4433, 0.25, 0.6292], ["O", "8d", 0.1939, 0.5677, 0.691]], "relaxed_in": "r²SCAN", "starting_structure": "a calculated one from the Materials Project"}, "ground_state": {"method": "r²SCAN", "program": "our DFT code", "energy_above_hull_meV_per_atom": 15, "magnetic_order": "none"}, "notes_on_the_results": {"notes": ["Charges from +1 to −1 were calculated, in a supercell of 80 atoms whose images lie 10.8 Å apart. There, at one mean-value k-point, away from Γ, VASP relaxed ten defect structures with PBEsol, and then, with r²SCAN, the best at each charge that the defect held. A relaxation stops, often at its first step in the second functional, once it is predicted to gain under 4 meV more in the first or 8 meV in the second, and that gain is counted. One that runs out of steps may have up to 50 meV left. The size correction (after Kumagai and Oba) uses a static permittivity of 21 to 34 by axis. Of two sites it is on the one that is lowest at a charge of +1, by 0.11 eV in PBEsol. Its other charges were started only there, and on another site its levels may differ.", "Aligned by the mean electrostatic potential, HSE06's valence-band top lies 0.71 eV below r²SCAN's, and its conduction-band bottom 0.54 eV above r²SCAN's, whose gap is 5.08 eV with the supercell's settings. Unless it is said below, a deep level stays put while those edges move, so its depth changes by that edge's shift.", "The formation energies and levels are from single points in our DFT code with r²SCAN, at the same k-point, on the structures that VASP relaxed: the perfect cell's and the defect's at charges of +1, 0 and −1, and also as the trapped electron distorts it. The elements' energies are our DFT code's too, as the chemical potentials are. The structures, the spins, the orbitals that decide which states count and the relaxation that follows a capture are VASP's. So are r²SCAN's own gap and band edges above.", "It isn't known whether the defect can turn negative.", "At a charge of +1, it has 2 Sc at 2.46 Å, 2 Y at 2.53 to 2.64 Å and 1 O at 2.95 Å, where O had 2 Sc at 2.12 Å, 2 Y at 2.22 to 2.32 Å and 1 O at 3.14 Å. At a charge of 0 the defect has the localised electron. 27% of its orbital is on one Sc, with 26% on one Y and 23% in all on two more Sc, up to 5.5 Å away. The first Sc's 6 bonds to O, of 2.04 to 2.16 Å, lengthen by between 0.00 and 0.04 Å.", "These energies put the crystal 15 meV per atom above its competing phases of other formulas, which is within the functional's error, so it is taken as level with them, which narrows the chemical potentials' range or fixes them.", "The following capture's numbers are only for information, and aren't settled, since the energy of one of its two charges isn't. At a charge of 0 the defect can capture a hole from the valence-band top, which frees 5.49 eV. The atoms then move, by 2.2 amu^½ Å in mass-weighted distance, and give 0.73 eV to phonons, so the emission peaks at 4.76 eV. Of that relaxation, 0.35 eV is the correction for the cell's size, mostly for the ions' polarisation beyond it. The motion and its forces are only those within the cell. By the forces that set off that motion, the phonons' mean energy is 62 meV, and so the Huang–Rhys factor is 12. That makes the band 0.50 eV wide at half its height in the cold, and 0.55 eV at 300 K. The two states' parabolas cross 7.8 eV up, which is the classical barrier to capture without light. Any error in HSE06's gap passes into these energies.", "These further numbers aren't settled. A state at a charge of −1 isn't counted, since this method can't put a further, loosely held electron on the same footing as the trapped first one. If it is counted, then by r²SCAN's own states, at +1, 0 and −1, without the trapped one, (0/−1) lies 0.16 eV below the conduction-band bottom. A carrier in a wide orbital is counted from its band edge there, and moves with it from r²SCAN to HSE06. The energy of so spread an electron depends on the cell. At its one k-point, the perfect crystal's lowest empty level lies 0.09 eV above the conduction-band bottom.", "At a charge of 0 the electron is loosely trapped. In our tests such ones came out up to 1.1 eV deeper than in HSE06, so that charge's energy and levels aren't settled.", "These numbers aren't settled, and are only for information. With the Fermi level at the valence-band top, the formation energy came out at 3.02 eV at a charge of 0. A localised carrier's energy is from an orbital of the distorted cell without it, and moves with its band edge from r²SCAN to HSE06. Counted from the valence-band top, the runs put the level (+1/0) at 5.49 eV.", "Cl₂ and O₂ are taken as no richer than at 1000 K and 1 bar, and all else is at 0 K. With the Fermi level less than 2.47 eV above the valence-band top its energy is below zero, so it would form until it had pushed the Fermi level back.", "Only the nearest neighbours are listed, so longer bonds may be left out. HSE06 often makes so wide a gap too narrow, by a few tenths of an eV or, in the widest, by over 2 eV, so levels may lie further from one edge or both than is given, and one just inside the true gap may be missed. The edges' error also passes into the formation energies of charged states, and of those with a shallow or localised carrier."]}, "run_times": {"this_property": ["Our DFT code, r²SCAN single point, 6 runs: from 6 s (20 atoms, 36 k-points) to 66 s (80 atoms, 1 k-point, spin-polarised) on 4 vCPUs, summing to 3.6 min.", "Our DFT code, HSE06 single point with band energies (20 atoms, 24 k-points, bands at 1 k-point): 37 s on 16 vCPUs (AMD EPYC).", "Our DFT code, r²SCAN single point with band energies, 2 runs (20 atoms, 90 k-points): 14 s (bands at 4 k-points) and 33 s (bands at 14 k-points) on 4 vCPUs.", "Our DFT code, r²SCAN DFPT Γ-point phonons, permittivity and Born charges with their ground state (20 atoms, 36 k-points, further k-points of its own for the field's response): 38 s on 16 vCPUs (AMD EPYC).", "pydefect, finite-size charge corrections, 17 runs: 1 to 4 s each on 4 vCPUs (AMD EPYC), summing to 41 s.", "Its runs, timed or not, include those on the perfect crystal, and any on an element, but not those behind its hull of competing phases."]}}